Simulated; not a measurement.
{"formula": "Ti3Cu4", "space_group": "I4/mmm", "property": "phonon-limited electrical resistivity", "method": {"name": "An attempt at harmonic phonons and their coupling to each spin's electrons by linear response in PBEsol, without spin–orbit coupling, and then at the Boltzmann equation with the spins held as they came out, whose result our own script scales to the converged plasma energies", "program": "dft"}, "notes": ["Magnons and disorder of the spins are left out. They add to the resistivity and mix the two spins' currents, the more so the nearer the ordering temperature is, which isn't calculated here.", "These numbers are for spins that are held in order, which can itself make directions differ. If the real crystal orders only below 300 K, or not at all, then at 300 K its current isn't polarised, and any disordered moments may scatter more than the phonons do.", "It's in PBEsol since we don't run r²SCAN's linear response on magnets.", "The remaining notes are on the crystal's structure and ground state.", "r²SCAN can give a metal moments that are too large, or that the real one lacks, and can choose the wrong order."], "caution": "Some of these results are doubtful; see the notes after them.", "values": {"resistivity_300K_microohm_cm": null}, "structure": {"cell": {"a": 3.113, "c": 19.795}, "sites": [["Ti", "2a", 0, 0, 0], ["Ti", "4e", 0, 0, 0.293], ["Cu", "4e", 0, 0, 0.1342], ["Cu", "4e", 0, 0, 0.4295]], "relaxed_in": "r²SCAN", "starting_structure": "a measured one from the Crystallography Open Database"}, "ground_state": {"method": "r²SCAN", "program": "dft", "energy_above_hull_meV_per_atom": 0, "magnetic_order": "antiferromagnetic", "kind_of_order_is_decided_in_this_method": false}, "notes_on_the_results": {"notes": ["No value is given. Its moments change by 20% with the smearing and k-points of the linear response, so they are too fragile for it.", "The run's numbers follow all the same. They may be far off.", "The DFT code relaxed the crystal again in PBEsol, starting from the ground state's magnetic order, where its volume is 1.9% smaller. The moments within its atoms' spheres are 37% below the ground state's. Linear response gave its harmonic phonons and their coupling to each spin's electrons, on a mesh that stands for a supercell 12 Å wide.", "With the spins held as they came out, the Boltzmann equation gives a perfect crystal 30.6 μΩ cm from phonons at 300 K, as the inverse of its mean conductivity. It is 22.6 in the plane of a and b, and 103 along c. The mean free path, weighted by the current, is 6.08 nm.", "Carriers, in PBEsol: those of each spin have a plasma energy of 2.22 eV and 0.25 states per eV per atom, with λ = 0.25 and λ_tr = 0.27. λ_tr counts each collision by how much it turns the current.", "The two spins conduct alike along every direction, so the current isn't polarised.", "By Drude's formula, the resistivity is scaled from the plasma energies on the Fermi surface's mesh to the converged ones. On half as many points along each axis of that mesh, it differs by up to 7%. For any spin that carries much of the current, the full mesh's density of states is within 3% of the converged one. The phonons' own mesh wasn't refined. At q = (0, 0, 0.5), q = (0.5, 0, 0.5) and q = (0.5, 0.5, 0.5) in the reciprocal axes of the cell that is given, where a distortion would double the magnetic cell, the phonons are merely interpolated, so an instability there could be missed.", "The remaining notes are on the crystal's structure and ground state.", "The magnetic order is undecided, since the lowest states are too close to rank with confidence."], "on_the_method": {"known_error": "It leaves out magnons and disorder of the spins, and in our tests it gave 0.24 to 0.79 times the measured resistivities of seven magnets that are ordered at 300 K, and Fe's current a polarisation of 21%, against 77% measured in a film (arXiv:2412.20531). Those runs had passed the checks that this one failed."}}, "run_times": {"this_property": ["PBEsol single point, 2 runs (14 atoms, spin-polarised): 14 s (50 k-points) and 34 s (484 k-points) on 4 vCPUs (Intel Xeon).", "PBEsol relaxation (14 atoms, 196 k-points, spin-polarised, 5 steps): 17 s on 16 vCPUs (Intel Xeon).", "PBEsol DFPT electron–phonon coupling with its ground state and Boltzmann resistivity (14 atoms, 432 k-points, 16-point q-mesh, 8,192-point fine k- and q-mesh, spin-polarised): 2.8 h on 60 vCPUs (Intel Xeon).", "Together these used 168 vCPU-hours."]}}